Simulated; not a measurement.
{"formula": "C6H14Cl2MnN2O4", "space_group": "P2_1", "property": "electric field gradients and quadrupole couplings", "method": {"name": "r²SCAN+rVV10", "program": "dft", "known_error": "In our tests on 74 crystals, none a known magnet or with a U, 83 quadrupole couplings lay typically 10% from the measured ones, but small ones can be far off, and in four salts with nearly degenerate d orbitals Fe's Mössbauer splittings were mostly 1.6 to 3 times too large."}, "notes": ["The gradients are for atoms at rest. Vzz is the tensor's principal value of largest size. A coupling is the size of eQVzz/h, for the isotope's tabulated quadrupole moment Q (Stone, IAEA, INDC(NDS)-0833, 2021). A site's number counts its element's sites in the structure's order.", "The gradients are those of the magnetic state, whose order, uneven filling of the orbitals or slight distortion can give a site a gradient or an asymmetry that the structure's symmetry forbids. Where it makes a site's atoms differ, the largest is given. An NQR line leaves out the hyperfine field of that order, which would split it.", "Our tests had no ²H, and no ¹⁴N in a molecule. Where water or a CH₃, NH₃ or NH₄ group turns, a measured coupling is an average, and can be far smaller.", "The remaining notes are on the crystal's structure and ground state.", "Without a U, the gap in r²SCAN+rVV10 of a compound with moments on an open d shell can be several times too narrow.", "r²SCAN+rVV10 can choose the wrong magnetic order, or give one to a crystal that really has none."], "caution": "Some of these results are doubtful; see the notes after them.", "values": {"sites": {"N1": {"Vzz_1e21_V_per_m2": -5.8, "asymmetry": 0.28, "isotope": "14N", "quadrupole_coupling_size_MHz": 2.87, "highest_NQR_line_MHz": 2.35}, "N2": {"Vzz_1e21_V_per_m2": -6.72, "asymmetry": 0.22, "isotope": "14N", "quadrupole_coupling_size_MHz": 3.32, "highest_NQR_line_MHz": 2.67}, "H1": {"Vzz_1e21_V_per_m2": 2.82, "asymmetry": 0.04, "isotope": "2H", "quadrupole_coupling_size_MHz": 0.195, "highest_NQR_line_MHz": 0.148}, "H2": {"Vzz_1e21_V_per_m2": 2.76, "asymmetry": 0.04, "isotope": "2H", "quadrupole_coupling_size_MHz": 0.19, "highest_NQR_line_MHz": 0.145}, "H3": {"Vzz_1e21_V_per_m2": 3.38, "asymmetry": 0.17, "isotope": "2H", "quadrupole_coupling_size_MHz": 0.233, "highest_NQR_line_MHz": 0.185}, "H4": {"Vzz_1e21_V_per_m2": 2.72, "asymmetry": 0.04, "isotope": "2H", "quadrupole_coupling_size_MHz": 0.188, "highest_NQR_line_MHz": 0.143}, "H5": {"Vzz_1e21_V_per_m2": 2.78, "asymmetry": 0.04, "isotope": "2H", "quadrupole_coupling_size_MHz": 0.192, "highest_NQR_line_MHz": 0.146}, "H6": {"Vzz_1e21_V_per_m2": 3.1, "asymmetry": 0.17, "isotope": "2H", "quadrupole_coupling_size_MHz": 0.214, "highest_NQR_line_MHz": 0.17}, "H7": {"Vzz_1e21_V_per_m2": 2.58, "asymmetry": 0.07, "isotope": "2H", "quadrupole_coupling_size_MHz": 0.178, "highest_NQR_line_MHz": 0.137}, "H8": {"Vzz_1e21_V_per_m2": 3.33, "asymmetry": 0.15, "isotope": "2H", "quadrupole_coupling_size_MHz": 0.23, "highest_NQR_line_MHz": 0.181}, "H9": {"Vzz_1e21_V_per_m2": 2.97, "asymmetry": 0.18, "isotope": "2H", "quadrupole_coupling_size_MHz": 0.205, "highest_NQR_line_MHz": 0.163}, "H10": {"Vzz_1e21_V_per_m2": 2.58, "asymmetry": 0.08, "isotope": "2H", "quadrupole_coupling_size_MHz": 0.179, "highest_NQR_line_MHz": 0.137}, "H11": {"Vzz_1e21_V_per_m2": 2.75, "asymmetry": 0.05, "isotope": "2H", "quadrupole_coupling_size_MHz": 0.19, "highest_NQR_line_MHz": 0.145}, "H12": {"Vzz_1e21_V_per_m2": 3.37, "asymmetry": 0.17, "isotope": "2H", "quadrupole_coupling_size_MHz": 0.233, "highest_NQR_line_MHz": 0.185}, "H13": {"Vzz_1e21_V_per_m2": 2.83, "asymmetry": 0.02, "isotope": "2H", "quadrupole_coupling_size_MHz": 0.196, "highest_NQR_line_MHz": 0.148}, "H14": {"Vzz_1e21_V_per_m2": 3.35, "asymmetry": 0.17, "isotope": "2H", "quadrupole_coupling_size_MHz": 0.232, "highest_NQR_line_MHz": 0.184}, "Mn": {"Vzz_1e21_V_per_m2": -1.4, "asymmetry": 0.98, "isotope": "55Mn", "quadrupole_coupling_size_MHz": 11.1, "highest_NQR_line_MHz": 2.96}, "C1": {"Vzz_1e21_V_per_m2": 4.13, "asymmetry": 0.53}, "C2": {"Vzz_1e21_V_per_m2": 1.31, "asymmetry": 0.04}, "C3": {"Vzz_1e21_V_per_m2": 3.62, "asymmetry": 0.35}, "C4": {"Vzz_1e21_V_per_m2": 1.16, "asymmetry": 0.34}, "C5": {"Vzz_1e21_V_per_m2": 3.82, "asymmetry": 0.27}, "C6": {"Vzz_1e21_V_per_m2": 4.0, "asymmetry": 0.41}, "O1": {"Vzz_1e21_V_per_m2": -12.3, "asymmetry": 0.78, "isotope": "17O", "quadrupole_coupling_size_MHz": 7.6, "highest_NQR_line_MHz": 2.09}, "O2": {"Vzz_1e21_V_per_m2": -12.7, "asymmetry": 0.58, "isotope": "17O", "quadrupole_coupling_size_MHz": 7.85, "highest_NQR_line_MHz": 2.23}, "O3": {"Vzz_1e21_V_per_m2": -16.5, "asymmetry": 0.93, "isotope": "17O", "quadrupole_coupling_size_MHz": 10.2, "highest_NQR_line_MHz": 2.73}, "O4": {"Vzz_1e21_V_per_m2": -16.3, "asymmetry": 0.86, "isotope": "17O", "quadrupole_coupling_size_MHz": 10.1, "highest_NQR_line_MHz": 2.73}, "Cl1": {"Vzz_1e21_V_per_m2": 5.46, "asymmetry": 0.78, "Vzz_axis": "at 54° to the line to its nearest atom, an H", "isotope": "35Cl", "quadrupole_coupling_size_MHz": 10.8, "highest_NQR_line_MHz": 5.92}, "Cl2": {"Vzz_1e21_V_per_m2": 6.04, "asymmetry": 0.13, "Vzz_axis": "at 28° to the line to its nearest atom, an H", "isotope": "35Cl", "quadrupole_coupling_size_MHz": 11.9, "highest_NQR_line_MHz": 5.98}}}, "structure": {"cell": {"a": 6.235, "b": 11.425, "c": 8.156, "beta": 99.32}, "sites": [["N", "2a", 0.1287, 0, 0.3651], ["N", "2a", 0.391, 0.8729, 0.0588], ["H", "2a", -0.0133, 0.2209, 0.2044], ["H", "2a", 0.0283, 0.783, 0.5989], ["H", "2a", 0.0881, -0.0039, 0.2396], ["H", "2a", 0.173, 0.1319, 0.0141], ["H", "2a", 0.2583, 0.7858, 0.7583], ["H", "2a", 0.266, 0.9585, 0.4224], ["H", "2a", 0.2674, 0.5636, 0.7504], ["H", "2a", 0.2432, 0.9116, 0.0271], ["H", "2a", 0.266, 0.0708, 0.7111], ["H", "2a", 0.2562, 0.2564, 0.7871], ["H", "2a", 0.3223, 0.2541, 0.1031], ["H", "2a", 0.4155, 0.7124, 0.5496], ["H", "2a", 0.4539, 0.1168, 0.095], ["H", "2a", 0.5225, 0.9067, 0.0166], ["Mn", "2a", 0.2766, 0.549, 0.2881], ["C", "2a", 0.0054, 0.5512, 0.5485], ["C", "2a", 0.1184, 0.734, 0.7028], ["C", "2a", 0.1968, 0.6175, 0.6441], ["C", "2a", 0.3308, 0.1753, 0.0293], ["C", "2a", 0.3847, 0.2028, 0.8581], ["C", "2a", 0.4007, 0.768, 0.13], ["O", "2a", 0.0231, 0.0507, 0.6079], ["O", "2a", 0.2423, 0.7231, 0.1811], ["O", "2a", 0.3518, 0.6336, 0.5363], ["O", "2a", 0.4091, 0.0967, 0.7707], ["Cl", "2a", 0.1228, 0.4618, 0.0219], ["Cl", "2a", 0.421, 0.3721, 0.4465]], "relaxed_in": "r²SCAN+rVV10", "starting_structure": "a measured one from the Crystallography Open Database"}, "ground_state": {"method": "r²SCAN+rVV10", "program": "dft", "energy_above_hull_meV_per_atom": 132, "magnetic_order": "antiferromagnetic", "kind_of_order_is_decided_in_this_method": false}, "notes_on_the_results": {"notes": ["By Löwdin's projections, Cl1's p orbital along the axis of Vzz holds 1.84 electrons, and the two across it 1.92 each on average; Cl2's p orbital along the axis of Vzz holds 1.83 electrons, and the two across it 1.93 each on average. These counts move charge from anions to cations, so they compare only between sites with like neighbours, and to about 0.03 electron. In our tests an imbalance of under 0.2 electron followed the gradient poorly.", "Where the asymmetry is near 1, Vzz's sign and axis say little.", "The remaining notes are on the crystal's structure and ground state.", "The magnetic order is undecided, since the lowest states are too close to rank with confidence.", "The gap depends on the order: in r²SCAN+rVV10 and on the same k-points, another state, with a net moment of 5.0 μB per formula unit, has a gap that is 0.07 eV narrower."]}, "run_times": {"this_property": ["r²SCAN+rVV10 single point with electric field gradients (58 atoms, 72 k-points, spin-polarised): 2.0 min on 16 vCPUs (AMD EPYC).", "r²SCAN+rVV10 single point (58 atoms, 72 k-points, spin-polarised): 2.5 min on 16 vCPUs (AMD EPYC).", "Together these used 73 vCPU-minutes."]}}